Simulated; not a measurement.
{"formula": "ScNi2", "space_group": "Fd-3m", "property": "pair of antisites", "of": {"defect": "Ni and Sc on each other's sites", "charge": 0}, "method": {"name": "r²SCAN supercell, relaxed in a fixed cell", "program": "dft", "known_error": "It wasn't checked against measurement; in our tests larger cells changed it by up to 0.52 eV, and may change it by more where the two atoms aren't neighbours or leave their sites."}, "notes": ["Two nearby atoms of unlike elements, from among Ni and Sc, were exchanged in a supercell of 48 atoms that repeats every 9.7 Å, and all atoms were relaxed in the fixed cell."], "values": {"energy_to_exchange_two_nearby_atoms_eV": 2.02}, "structure": {"origin_choice": 2, "cell": {"a": 6.848}, "sites": [["Sc", "8a", 0.125, 0.125, 0.125], ["Ni", "16d", 0.5, 0.5, 0.5]], "relaxed_in": "r²SCAN", "starting_structure": "a measured one from the Crystallography Open Database"}, "ground_state": {"method": "r²SCAN", "program": "dft", "energy_above_hull_meV_per_atom": 0, "magnetic_order": "none"}, "notes_on_the_results": {"notes": ["The pair is Ni–Sc (2.84 Å), whose exchange takes 2.02 eV.", "The mean distance to the atoms that were nearest to each site goes from 2.42 to 2.47 Å with Sc on Ni's site (6 Ni) and from 2.87 to 2.83 Å with Ni on Sc's site (5 Sc and 11 Ni, which end at 2.60 to 2.96 Å).", "A learned potential (PET-OMat) gave DFT its first guess, and found no other low minimum by pushing the atoms around this pair, leaving aside any in which it goes back."]}, "run_times": {"this_property": ["The learned potential PET-OMat, relaxations of a supercell with an antisite pair (48 atoms, 1 defect position): 28 s on 16 vCPUs (AMD EPYC).", "r²SCAN relaxation in a fixed cell, 2 runs (48 atoms, 3×3×3 k-mesh, 4 steps): 47 to 50 s each on 16 vCPUs (AMD EPYC).", "r²SCAN single point, 3 runs (48 atoms): from 81 s (3×3×3 k-mesh, spin-polarised) to 2.2 min (6×6×6 k-mesh) on 16 vCPUs (AMD EPYC), summing to 5.3 min.", "r²SCAN single point, 2 runs (6 atoms): 6 s (6×6×6 k-mesh) and 11 s (12×12×12 k-mesh) on 4 vCPUs (AMD EPYC).", "Together these used 2.0 vCPU-hours.", "Its runs, timed or not, include those on the perfect crystal."]}}